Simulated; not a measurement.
{"formula": "C6H13N3O9S2", "space_group": "P-1", "property": "refractive index and optical absorption", "method": {"name": "r²SCAN+rVV10 by independent particles, moved to HSE06's gap, without excitons, local fields, phonons or spin–orbit coupling", "program": "dft", "known_error": "In our tests on three crystals of molecules or rare-gas atoms the refractive index was 6 to 9% too high, partly because their relaxed cells are denser than the measured ones."}, "notes": ["Local fields, which are strong in a molecule or a molecular ion, would lower the index most along its bonds, and can halve the birefringence, though they hardly changed a carbonate's.", "The onsets rest on HSE06's gap, which is too narrow in such crystals, and leave out excitons, which lower a real edge and so take back much of that error, or reverse it. In our two tests, that gap lay 0.3 and 0.4 eV above the measured edge of absorption.", "Coordinates of k are in the reciprocal axes of the conventional cell.", "The remaining notes are on the crystal's structure and ground state.", "In a crystal of molecules, the gap in r²SCAN+rVV10 was typically 35 to 45% narrower than by G₀W₀ in our tests."], "values": {"refractive_index_at_long_wavelengths": 1.63, "electronic_permittivity": 2.64, "refractive_index_at_589_nm": 1.65, "refractive_index_at_589_nm_by_polarisation": {"at 23° from a": 1.51, "at 16° from c": 1.7, "at 6° from b": 1.73}, "birefringence_at_long_wavelengths": 0.202, "birefringence_at_589_nm": 0.221, "abbe_number": 40, "onset_of_direct_absorption_at_1_per_μm_eV": 4.54, "onset_above_band_gap_eV": 0.02, "onset_of_direct_absorption_at_10_per_μm_eV": 5.45, "direct_absorption_at_589_nm_per_μm": 0, "efficiency_of_an_ideal_solar_cell_0.5_μm_thick_by_direct_absorption_percent": 0.0}, "structure": {"cell": {"a": 6.844, "b": 7.374, "c": 12.459, "alpha": 89.05, "beta": 81.9, "gamma": 85.56}, "sites": [["C", "2i", 0.2026, 0.0477, 0.4095], ["C", "2i", 0.2084, 0.386, 0.4036], ["C", "2i", 0.2238, 0.2242, 0.4607], ["C", "2i", 0.2666, 0.2255, 0.5667], ["C", "2i", 0.2735, 0.5479, 0.5551], ["C", "2i", 0.2925, 0.3894, 0.6142], ["H", "2i", 0.077, 0.7242, 0.8358], ["H", "2i", 0.0915, 0.9519, 0.8638], ["H", "2i", 0.1568, 0.7787, 0.9513], ["H", "2i", 0.1639, 0.9301, 0.2817], ["H", "2i", 0.177, 0.3975, 0.3208], ["H", "2i", 0.222, 0.6617, 0.4105], ["H", "2i", 0.2656, 0.2672, 0.9156], ["H", "2i", 0.2813, 0.0984, 0.6108], ["H", "2i", 0.2911, 0.6817, 0.5853], ["H", "2i", 0.3267, 0.3959, 0.6961], ["H", "2i", 0.3052, 0.4264, 1.0056], ["H", "2i", 0.3858, 0.2068, 1.022], ["H", "2i", 0.4978, 0.3285, 0.9242], ["O", "2i", 0.013, 0.49, 0.1906], ["O", "2i", 0.0754, 0.1927, 0.8503], ["O", "2i", 0.1537, 0.0599, 0.3115], ["O", "2i", 0.1943, 0.7283, 0.2519], ["O", "2i", 0.2285, 0.6562, 0.0604], ["O", "2i", 0.231, 0.9048, 0.458], ["O", "2i", 0.3869, 0.8709, 0.699], ["O", "2i", 0.4699, 0.622, 0.8207], ["O", "2i", 0.4853, 0.9372, 0.875], ["N", "2i", 0.1515, 0.8192, 0.8709], ["N", "2i", 0.2327, 0.5408, 0.4528], ["N", "2i", 0.3614, 0.3073, 0.9664], ["S", "2i", 0.0888, 0.6684, 0.1639], ["S", "2i", 0.4047, 0.8111, 0.8082]], "relaxed_in": "r²SCAN+rVV10", "starting_structure": "a measured one from the Crystallography Open Database"}, "ground_state": {"method": "r²SCAN+rVV10", "program": "dft", "energy_above_hull_meV_per_atom": 120, "magnetic_order": "none"}, "notes_on_the_results": {"notes": ["Every transition is moved up by 1.24 eV, which makes the least direct gap 4.51 eV, as in HSE06. That is also its band gap.", "The transition across r²SCAN+rVV10's least direct gap, at the zone-boundary point k = (0.5, 0.5, 0), is forbidden or nearly so: its Kane energy 2|p|²/m is under 0.01 eV. The first transition at that point whose mean Kane energy is 1 eV or more lies 1.17 eV higher.", "Some polarisation reaches 1 per μm at 4.52 eV, and at 5.89 eV all of them do, a spread of 1.38 eV. The first polarisation lies at 24° from c and the last at 31° from a, 52° apart. In between, the strongest absorption falls back to 0.61 per μm, at 5.01 eV.", "Up to 12 eV, the mean ε₂, smoothed by 0.1 eV, has peaks of 2.0 at 5.9 eV, 1.8 at 6.5 eV, 1.0 at 8.9 eV and 2.3 at 11.2 eV.", "The remaining notes are on the crystal's structure and ground state.", "Its volume ends 5% smaller than in the measured structure from which it began. The calculation leaves out thermal and zero-point expansion."]}, "run_times": {"this_property": ["HSE06 single point with band energies (66 atoms, 12 k-points, bands at 7 k-points): 47 s on 32 vCPUs (Intel Xeon).", "r²SCAN+rVV10 single point with independent-particle optics (66 atoms, 32 k-points, 272 bands, k·p interpolation between the k-points): 98 s on 16 vCPUs (Intel Xeon).", "r²SCAN+rVV10 single point with independent-particle optics (66 atoms, 32 k-points, 1 k-point for the optics, 91 empty bands): 53 s on 16 vCPUs (Intel Xeon).", "Together these used 65 vCPU-minutes."]}}